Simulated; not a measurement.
{"formula": "La2MnAu3Ge4", "space_group": "P-4m2", "property": "Mössbauer parameters", "of": {"nucleus": "197Au"}, "method": {"name": "r²SCAN", "program": "dft", "known_error": "Those of linear gold(I) were 11 to 38% too small, and those of square-planar gold(III) up to 1.9 mm/s off, most of all where the measured one is near zero. These runs use the DFT code's usual PAW data, as the ground state did."}, "notes": ["The hyperfine field rests on the calculated magnetic order, leaves out its orbital and dipolar parts, which can be as large, and isn't given as a value. It has hardly been tested at this nucleus, and may be several times off.", "Spin–orbit coupling is left out, which can move the gradients at and beside Au. In our tests it moved some heavy elements' by next to nothing, and Bi's in Bi₂Se₃ by over half.", "The gradients are those of the magnetic state, whose order, uneven filling of the orbitals or slight distortion can give a site a gradient or an asymmetry that the structure's symmetry forbids.", "The line was fitted to shifts from −1.47 to +2.45 mm/s, so one outside that range may be further off.", "The remaining notes are on the crystal's structure and ground state.", "r²SCAN can give a metal moments that are too large, or that the real one lacks, and can choose the wrong order."], "caution": "Some of these results are doubtful; see the notes after them.", "values": {"sites": {"Au1": {"isomer_shift_mm_per_s": null, "quadrupole_splitting_mm_per_s": -0.22, "Vzz_1e21_V_per_m2": -2.05, "asymmetry": 0, "Vzz_axis": "along c", "contact_hyperfine_field_T": null}, "Au2": {"isomer_shift_mm_per_s": null, "quadrupole_splitting_mm_per_s": -0.45, "Vzz_1e21_V_per_m2": -4.05, "asymmetry": 0.53, "Vzz_axis": "along c (towards a neighbouring Ge)", "contact_hyperfine_field_T": null}}}, "structure": {"cell": {"a": 4.41, "c": 10.719}, "sites": [["La", "2g", 0, 0.5, 0.2515], ["Mn", "1a", 0, 0, 0], ["Au", "1b", 0.5, 0.5, 0], ["Au", "2g", 0, 0.5, 0.6309], ["Ge", "1c", 0.5, 0.5, 0.5], ["Ge", "1d", 0, 0, 0.5], ["Ge", "2g", 0, 0.5, 0.8676]], "relaxed_in": "r²SCAN", "starting_structure": "a calculated one from the Alexandria database"}, "ground_state": {"method": "r²SCAN", "program": "dft", "energy_above_hull_meV_per_atom": 10, "magnetic_order": "ferromagnetic", "kind_of_order_is_decided_in_this_method": false}, "notes_on_the_results": {"notes": ["The parameters are for atoms at rest. Velocities are for the γ ray of 77.3 keV. The splitting has the sign of eQVzz, for the ground level's tabulated quadrupole moment Q of +547 mb (Stone, IAEA, INDC(NDS)-0833, 2021). A site's number counts its element's sites in the structure's order.", "At Au1 the isomer shift comes out as +2.21 mm/s.", "At Au1, a coarser mesh of k-points changes the quadrupole splitting by 0.02 mm/s.", "At Au1 the calculation gives a contact hyperfine field of +1.4 T, counted as positive along the crystal's net spin moment.", "At Au2 the isomer shift comes out as +3.55 mm/s.", "At Au2 the calculation gives a contact hyperfine field of +7.2 T, counted as positive along the crystal's net spin moment.", "By Löwdin's projections in the DFT code, Au1's d orbitals hold 9.58 electrons, and dxy + dx²−y² − (dxz + dyz)/2 − dz² is +0.01, with z along the axis of Vzz; Au2's d orbitals hold 9.52 electrons, and dxy + dx²−y² − (dxz + dyz)/2 − dz² is 0.00, with z along the axis of Vzz. These counts move charge from anions to cations, so they compare only between sites with like neighbours, and to about 0.03 electron. A positive imbalance makes Vzz more positive, but uneven p orbitals, which aren't counted, often outweigh it.", "The isomer shift is against a source in Pt, from the density at the nucleus by a straight line that is fitted to the measured shifts of 12 sites. It misses those by nearly a fifth of their range, so the shift isn't given as a value.", "The remaining notes are on the crystal's structure and ground state.", "The magnetic order is undecided, since the lowest states are too close to rank with confidence."]}, "run_times": {"this_property": ["r²SCAN single point with electric field gradients (10 atoms, 1,960 k-points, spin-polarised): 1.9 min on 16 vCPUs (Intel Xeon).", "r²SCAN single point with electric field gradients on a coarser k-mesh as a check (10 atoms, 968 k-points, spin-polarised): 5.7 min on 4 vCPUs (Intel Xeon).", "r²SCAN single point (10 atoms, 512 k-points, spin-polarised): 61 s on 16 vCPUs (AMD EPYC).", "Together these used 69 vCPU-minutes."]}}